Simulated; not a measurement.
{"formula": "La4AgCu6S10", "space_group": "P-1", "property": "relaxed structure and formation energy", "method": {"name": "r²SCAN", "program": "dft", "known_error": "On compounds other than oxides and halides in our tests, it missed measured formation enthalpies by 0.06 eV per atom and volumes by 1.6% on average. Its competing phases and elements may have used any of our builds. Put on one zero, their energies agreed within 0.13 meV per atom in nine of ten, but about one magnetic run in fifty ended in another state."}, "notes": ["A learned potential took the relaxation's first steps, and DFT finished it. No distortion of lower symmetry was looked for, except any that an order of spins or orbitals brings, so the crystal may be unstable against one.", "The hull is built from a list of measured and predicted phases of these elements, in the same method. Most of those were relaxed by a learned potential and then loosely by DFT, which in a few left the potential's cell as it was.", "In our tests the cohesive energies of 22 transition metals missed by 0.4 eV per atom on average, and a compound carries its elements' errors in proportion.", "The states at the Fermi level are averaged over about 0.1 eV.", "A label such as La1 counts that element's sites, in the structure's order.", "Our list of phases has no other structure of this formula, so none was compared."], "caution": "Some of these results are doubtful; see the notes after them.", "structure": {"cell": {"a": 6.62, "b": 7.367, "c": 8.855, "alpha": 83.46, "beta": 73.9, "gamma": 89.46}, "sites": [["Ag", "1a", 0, 0, 0], ["La", "2i", 0.2268, 0.4236, 0.675], ["La", "2i", 0.4465, 0.0886, 0.2493], ["Cu", "2i", 0.0575, 0.8383, 0.5539], ["Cu", "2i", 0.1685, 0.3986, 0.0737], ["Cu", "2i", 0.2628, 0.7046, 0.1543], ["S", "2i", 0.0274, 0.9086, 0.2954], ["S", "2i", 0.1779, 0.4053, 0.3295], ["S", "2i", 0.1827, 0.6804, 0.9179], ["S", "2i", 0.3894, 0.2129, 0.9235], ["S", "2i", 0.4111, 0.7699, 0.5027]], "relaxed_in": "r²SCAN", "before_relaxation": {"source": "a guess, made by putting other elements into another crystal's structure, and relaxing or resizing it with learned potentials", "space_group": "P-1", "cell": {"a": 6.622, "b": 7.352, "c": 8.889, "alpha": 83.53, "beta": 74, "gamma": 89.76}, "sites": [["Ag", "1a", 0, 0, 0], ["La", "2i", 0.2244, 0.4236, 0.6777], ["La", "2i", 0.4399, 0.0891, 0.2509], ["Cu", "2i", 0.0637, 0.8355, 0.5527], ["Cu", "2i", 0.165, 0.3918, 0.0733], ["Cu", "2i", 0.2648, 0.7032, 0.1566], ["S", "2i", 0.0274, 0.9084, 0.2954], ["S", "2i", 0.1755, 0.4059, 0.3281], ["S", "2i", 0.1898, 0.6755, 0.9167], ["S", "2i", 0.389, 0.2083, 0.9224], ["S", "2i", 0.4145, 0.769, 0.5031]]}}, "values": {"formation_energy_eV_per_atom": -1.341, "energy_above_hull_meV_per_atom": 15, "cohesive_energy_eV_per_atom": 4.75, "band_gap_eV": 0.0, "states_at_fermi_level_per_eV_per_atom": 0.44, "unenhanced_sommerfeld_coefficient_mJ_per_K2_per_mol_of_atoms": 1.04, "density_g_per_cm3": 5.5, "volume_Å3_per_atom": 19.63, "magnetic_order": "none", "dimensions_of_bonding": 3, "is_polar": false, "nearest_neighbours_Å": {"Cu–S": 2.25, "Ag–S": 2.68, "La–S": 2.87}, "neighbours": {"Ag": "6 S (2 at 2.68, 2 at 2.72 and 2 at 2.90 Å) [AgS₆ octahedron, angles 84 to 96°]", "La1 and La2": "7 S at 2.87 to 3.18 Å and 4 Cu at 3.27 to 3.52 Å [more S from 3.86 Å]", "Cu1": "4 S at 2.32 to 2.39 Å, 1 Cu at 2.65 Å and 2 La at 3.38 and 3.40 Å [CuS₄ tetrahedron, angles 101 to 116°]", "Cu2": "4 S at 2.25 to 2.38 Å, 1 Cu at 2.57 Å, 3 La (1 at 3.30, 1 at 3.42 and 1 at 3.43 Å) and 1 Ag at 3.35 Å [CuS₄ tetrahedron, angles 96 to 118°; 1 more Cu at 3.17 Å]", "Cu3": "4 S at 2.28 to 2.52 Å, 1 Cu at 2.57 Å, 1 Ag at 3.19 Å and 2 La at 3.27 and 3.37 Å [CuS₄ tetrahedron, uneven bonds, angles 104 to 117°]", "S1 and S3": "3 Cu at 2.32 to 2.39 Å, 1 Ag at 2.68 to 2.72 Å and 2 La at 2.93 to 2.99 Å", "S2": "3 Cu (1 at 2.29, 1 at 2.34 and 1 at 2.52 Å) and 3 La (1 at 2.95, 1 at 2.96 and 1 at 3.18 Å)", "S4": "2 Cu at 2.25 and 2.28 Å (117° apart), 3 La (1 at 2.87, 1 at 2.99 and 1 at 3.05 Å) and 1 Ag at 2.90 Å", "S5": "1 Cu at 2.32 Å and 4 La (2 at 2.91, 1 at 2.93 and 1 at 3.02 Å)"}, "shortest_distances_of_other_pairs_Å": {"Ag–La": 3.81}, "lowest_mixture_of_other_formulas": [{"formula": "LaCuS2", "space_group": "Pnma", "share_of_atoms": 0.762, "formation_energy_eV_per_atom": -1.706, "structure_is_from": "our own calculations"}, {"formula": "CuS", "space_group": "R-3m", "share_of_atoms": 0.191, "formation_energy_eV_per_atom": -0.293, "structure_is_from": "our own calculations"}, {"formula": "Ag", "share_of_atoms": 0.048}], "energy_above_that_mixture_meV_per_atom": 15}, "notes_on_the_results": {"notes": ["Through its 6 S, Ag shares edges with 6 La and 4 Cu, and corners with 2 La and 8 Cu. Through its 7 S, La1 shares edges with 1 Ag, 5 La and 5 Cu, and corners with 1 Ag, 4 La and 6 Cu. Through its 7 S, La2 shares edges with 2 Ag, 5 La and 5 Cu, and corners with 4 La and 5 Cu. Through its 4 S, Cu1 shares edges with 4 La and 1 Cu, and corners with 2 Ag, 3 La and 4 Cu (Cu–S–Cu 98 to 153°). Through its 4 S, Cu2 shares edges with 1 Ag, 3 La and 2 Cu, and corners with 1 Ag, 4 La and 3 Cu (Cu–S–Cu 98 to 119°). Through its 4 S, Cu3 shares edges with 1 Ag, 3 La and 1 Cu, and corners with 1 Ag, 4 La and 5 Cu (Cu–S–Cu 102 to 153°).", "The formation energy is relative to fcc Ag, double hcp La, fcc Cu and orthorhombic S₈.", "The CuS in the mixture lies 8 meV per atom below a measured form, which is in space group P6_3/mmc (COD 9009723).", "The relaxed crystal is itself among the listed phases, one built by analogy with a form of La₄Cu₆MnS₁₀.", "No lower state came from starting with parallel spins.", "Its Fermi level lies about 0.2 eV below a gap of about 1.8 eV, with 1 hole between them for every 21 atoms. A functional without exact exchange, or a high symmetry, can spread out a carrier that the real crystal traps."]}, "run_times": {"relaxation_and_ground_state": ["The learned potential PET-MAD, first guess at the structure, which DFT may not use (21 atoms): 13 s on 4 vCPUs (AMD EPYC).", "r²SCAN single point, 5 runs (21 atoms): from 14 s (96 k-points, light settings) to 33 s (96 k-points, spin-polarised, light settings) on 16 vCPUs (AMD EPYC), summing to 2.1 min.", "r²SCAN relaxation (21 atoms, 96 k-points, 6 steps): 41 s on 16 vCPUs (AMD EPYC).", "r²SCAN single point with band energies (21 atoms, 120 k-points, bands at 329 k-points): 54 s on 16 vCPUs (AMD EPYC).", "Together these used 60 vCPU-minutes."]}}